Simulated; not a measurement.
{"formula": "CaV(PO4)2", "space_group": "C2/m", "property": "relaxed structure and formation energy", "method": {"name": "r²SCAN+U (U = 1 eV on V)", "program": "dft", "known_error": "On oxides and halides with a U in our tests, it missed measured formation enthalpies by 0.03 eV per atom and volumes by 1% on average. Its competing phases and elements may have used any of our builds. Put on one zero, their energies agreed within 0.13 meV per atom in nine of ten, but about one magnetic run in fifty ended in another state."}, "notes": ["The hull is built from a list of measured and predicted phases of these elements, in the same method. Most of those were relaxed by a learned potential and then loosely by DFT, which in a few left the potential's cell as it was.", "The energies of the metals with a U, and of O₂, F₂ and Cl₂, each have a shift that is fitted to measured formation enthalpies.", "A label such as O1 counts that element's sites, in the structure's order.", "Through its 6 O, Ca shares edges with 2 V, and corners with 6 P. Through its 6 O, V shares edges with 2 Ca, and corners with 6 P. Through its 4 O, P shares corners with 3 Ca and 3 V.", "The formation energy is relative to fcc Ca, V's fitted energy, black P (measured enthalpies usually start from red P or else from white P, which lies higher) and O₂'s fitted energy.", "Our list of phases has no other structure of this formula, so none was compared.", "Its gap is called direct or indirect in the zone of the magnetic cell, which is twice as large as the crystal's primitive cell and folds its bands.", "In our tests on six oxides and oxyhalides of Ti or V with one d electron, the gap in r²SCAN with a U was 0.1 to 0.7 eV too narrow in three, but about 0.8 too wide in the three whose measured gaps are only 0.1 to 0.2 eV.", "r²SCAN+U can choose the wrong magnetic order, or give one to a crystal that really has none.", "A U can give moments to a compound with one d electron that really has none, as it does the metal SrVO₃, and VO₂, whose ions really pair."], "caution": "Some of these results are doubtful; see the notes after them.", "structure": {"cell": {"a": 7.852, "b": 5.22, "c": 7, "beta": 92.86}, "sites": [["Ca", "2a", 0, 0, 0], ["V", "2c", 0, 0, 0.5], ["P", "4i", 0.3641, 0, 0.7261], ["O", "4i", 0.2298, 0, 0.5554], ["O", "4i", 0.2889, 0, 0.9186], ["O", "8j", 0.0266, 0.2554, 0.2953]], "relaxed_in": "r²SCAN+U (U = 1 eV on V)", "before_relaxation": {"source": "a calculated one from the Open Quantum Materials Database", "space_group": "C2/m", "cell": {"a": 7.877, "b": 5.24, "c": 6.937, "beta": 92.42}, "sites": [["Ca", "2a", 0, 0, 0], ["V", "2c", 0, 0, 0.5], ["P", "4i", 0.3623, 0, 0.7285], ["O", "4i", 0.2326, 0, 0.5523], ["O", "4i", 0.2849, 0, 0.9234], ["O", "8j", 0.0268, 0.2553, 0.2914]]}}, "values": {"formation_energy_eV_per_atom": -2.771, "energy_above_hull_meV_per_atom": 0, "band_gap_eV": 1.58, "gap_is_direct": false, "least_direct_gap_eV": 1.64, "density_g_per_cm3": 3.26, "volume_Å3_per_atom": 11.94, "magnetic_order": "antiferromagnetic", "kind_of_order_is_decided_in_this_method": true, "net_moment_μB_per_formula_unit": 0.0, "dimensions_of_bonding": 3, "is_polar": false, "nearest_neighbours_Å": {"P–O": 1.5, "V–O": 1.83, "Ca–O": 2.37}, "neighbours": {"Ca": "6 O (2 at 2.37 and 4 at 2.46 Å) [4 more O at 3.13 Å]", "V": "6 O (2 at 1.83 and 4 at 1.98 Å) [VO₆ octahedron, angles 85 to 95°]", "P": "4 O (1 at 1.50 and 3 at 1.55 Å)", "O1": "1 P at 1.55 Å and 1 V at 1.83 Å (P–O–V 142°)", "O2": "1 P at 1.50 Å and 1 Ca at 2.37 Å", "O3": "1 P at 1.55 Å, 1 V at 1.98 Å (P–O–V 135°) and 1 Ca at 2.46 Å"}, "shortest_distances_of_other_pairs_Å": {"Ca–V": 3.5}, "lowest_mixture_of_other_formulas": [{"formula": "Ca(VO)2(PO4)2", "space_group": "Fdd2", "share_of_atoms": 0.417, "formation_energy_eV_per_atom": -2.728, "structure_is_from": "the Materials Project"}, {"formula": "Ca2P2O7", "space_group": "P4_1", "share_of_atoms": 0.306, "formation_energy_eV_per_atom": -3.098}, {"formula": "VP2O7", "space_group": "P-1", "share_of_atoms": 0.278, "formation_energy_eV_per_atom": -2.462, "structure_is_from": "Alexandria"}], "energy_above_that_mixture_meV_per_atom": -4}, "notes_on_the_results": {"notes": ["A learned potential took the relaxation's first steps, and DFT finished it. Its relaxation looked for no distortion of lower symmetry, except any that an order of spins or orbitals brings. A separate calculation of its harmonic phonons, in the same method, gave an imaginary mode. That may mean that the crystal would distort at 0 K, but in a metal or a magnet it can also be only an error of that calculation. These values are for the structure as given.", "The relaxed crystal is itself among the listed phases, one from OQMD.", "Occupations of the d shells' natural orbitals, out of 1 for each spin, with U = 1 eV on V: V, majority 0.99, 0.34, 0.28, 0.23, 0.21 and minority 0.30, 0.26, 0.19, 0.17, 0.09.", "The electrons with a U may settle in several states, and this is the lowest that a search found in this cell."]}, "run_times": {"relaxation_and_ground_state": ["The learned potential PET-OMat, first guess at the structure, which DFT may not use (12 atoms): 9 s on 4 vCPUs (Intel Xeon).", "r²SCAN+U single point, 11 runs: from 7 s (12 atoms, 60 k-points, light settings) to 14 s (24 atoms, 36 k-points, spin-polarised, light settings) on 4 vCPUs (AMD EPYC), summing to 1.9 min.", "r²SCAN+U single point, 7 runs (spin-polarised): from 6 s (24 atoms, 48 k-points, light settings) to 23 s (24 atoms, 144 k-points) on 16 vCPUs (AMD EPYC), summing to 74 s.", "r²SCAN+U search for the lowest filling of the orbitals, 2 runs (spin-polarised, light settings): 8 s (24 atoms, 12 k-points) and 9 s (12 atoms, 18 k-points) on 4 vCPUs (AMD EPYC).", "r²SCAN+U relaxation (12 atoms, 60 k-points, spin-polarised, 8 steps): 14 s on 16 vCPUs (AMD EPYC).", "r²SCAN+U single point with band energies, 3 runs (24 atoms, 144 k-points, spin-polarised): from 22 s (bands at 30 k-points) to 55 s (bands at 171 k-points) on 16 vCPUs (AMD EPYC), summing to 1.9 min.", "Together these used 63 vCPU-minutes."]}}